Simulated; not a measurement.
{"formula": "Y2Ir3PdGe4", "space_group": "P-4m2", "property": "Mössbauer parameters", "of": {"nucleus": "193Ir"}, "method": {"name": "r²SCAN", "program": "dft", "known_error": "These runs use's own PAW data, which differ from the ground state's."}, "notes": ["Spin–orbit coupling is left out, which can move the gradients at and beside Ir. In our tests it moved some heavy elements' by next to nothing, and Bi's in Bi₂Se₃ by over half."], "caution": "Some of these results are doubtful; see the notes after them.", "values": {"sites": {"Ir1": {"isomer_shift_mm_per_s": -0.42, "quadrupole_splitting_mm_per_s": -0.79, "Vzz_1e21_V_per_m2": -5.14, "asymmetry": 0, "Vzz_axis": "along c"}, "Ir2": {"isomer_shift_mm_per_s": 0.81, "quadrupole_splitting_mm_per_s": 0.33, "Vzz_1e21_V_per_m2": 2.15, "asymmetry": 0.13, "Vzz_axis": "at right angles to c"}}, "mean_isomer_shift_mm_per_s": 0.4}, "structure": {"cell": {"a": 4.199, "c": 10.14}, "sites": [["Y", "2g", 0, 0.5, 0.2582], ["Ir", "1a", 0, 0, 0], ["Ir", "2g", 0, 0.5, 0.6283], ["Pd", "1b", 0.5, 0.5, 0], ["Ge", "1c", 0.5, 0.5, 0.5], ["Ge", "1d", 0, 0, 0.5], ["Ge", "2g", 0, 0.5, 0.8645]], "relaxed_in": "r²SCAN", "starting_structure": "a calculated one from the Alexandria database"}, "ground_state": {"method": "r²SCAN", "program": "dft", "energy_above_hull_meV_per_atom": 28, "magnetic_order": "none"}, "notes_on_the_results": {"notes": ["The parameters are for atoms at rest. Velocities are for the γ ray of 73 keV. The splitting has the sign of eQVzz, for the ground level's tabulated quadrupole moment Q of +751 mb (Stone, IAEA, INDC(NDS)-0833, 2021). A site's number counts its element's sites in the structure's order.", "At Ir2, a coarser mesh of k-points changes the quadrupole splitting by 0.04 mm/s.", "By Löwdin's projections in the DFT code, Ir1's d orbitals hold 8.12 electrons, and dxy + dx²−y² − (dxz + dyz)/2 − dz² is −0.11, with z along the axis of Vzz; Ir2's d orbitals hold 8.14 electrons, and dxy + dx²−y² − (dxz + dyz)/2 − dz² is +0.01, with z along the axis of Vzz. These counts move charge from anions to cations, so they compare only between sites with like neighbours, and to about 0.03 electron. A positive imbalance makes Vzz more positive, but uneven p orbitals, which aren't counted, often outweigh it.", "The isomer shift is against Ir metal, from the density at the nucleus by a straight line that is fitted to the measured shifts of 7 sites. So few sites make the known error itself unsure, and five of them are complex ions, which we calculated in salts of our own choice."]}, "run_times": {"this_property": ["r²SCAN single point with electric field gradients (10 atoms, 2,250 k-points): 3.3 min on 4 vCPUs (Intel Xeon).", "r²SCAN single point with electric field gradients on a coarser k-mesh as a check (10 atoms, 1,024 k-points): 37 s on 4 vCPUs (Intel Xeon).", "r²SCAN single point (10 atoms, 486 k-points): 42 s on 4 vCPUs (AMD EPYC).", "Together these used 19 vCPU-minutes."]}}